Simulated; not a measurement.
{"formula": "Mg30MnFeO32", "space_group": "Pmmm", "property": "magnetic ground state among collinear orders", "method": {"name": "r²SCAN+U (U = 1.7 eV on Mn and 2.5 eV on Fe)", "program": "dft", "known_error": "On oxides and halides with a U in our tests, it told rightly whether a magnet has a net moment or is an antiferromagnet in 158 of 184, missed measured ordered moments by 0.3 μB on average, and gave an order to 10 of 11 that really have none. Its competing phases and elements may have used any of our builds. Put on one zero, their energies agreed within 0.13 meV per atom in nine of ten, but about one magnetic run in fifty ended in another state."}, "notes": ["The moments are spins alone, and a site's is that within a sphere whose radius is about 0.4 of its atom's shortest bond.", "A label such as O11 counts that element's sites, in the structure's order.", "In our tests on oxides, the gap in r²SCAN with a U missed measured ones by 0.5 eV on average, and was about as often too wide as too narrow.", "With a U, an order of the d orbitals can distort a crystal far more than it really does."], "caution": "Some of these results are doubtful; see the notes after them.", "structure": {"cell": {"a": 8.421, "b": 8.446, "c": 8.446}, "sites": [["Mg", "1a", 0, 0, 0], ["Mg", "1b", 0.5, 0, 0], ["Mg", "1c", 0, 0, 0.5], ["Mg", "1e", 0, 0.5, 0], ["Mg", "1f", 0.5, 0.5, 0], ["Mg", "1h", 0.5, 0.5, 0.5], ["Mg", "4u", 0, 0.2502, 0.2501], ["Mg", "4v", 0.5, 0.251, 0.249], ["Mg", "4w", 0.2488, 0, 0.2488], ["Mg", "4x", 0.2499, 0.5, 0.2486], ["Mg", "4y", 0.2497, 0.2499, 0], ["Mg", "4z", 0.249, 0.2496, 0.5], ["Mn", "1d", 0.5, 0, 0.5], ["Fe", "1g", 0, 0.5, 0.5], ["O", "2i", 0.2495, 0, 0], ["O", "2j", 0.2445, 0, 0.5], ["O", "2k", 0.2508, 0.5, 0], ["O", "2l", 0.2493, 0.5, 0.5], ["O", "2m", 0, 0.2494, 0], ["O", "2n", 0, 0.244, 0.5], ["O", "2o", 0.5, 0.2509, 0], ["O", "2p", 0.5, 0.2571, 0.5], ["O", "2q", 0, 0, 0.2483], ["O", "2r", 0, 0.5, 0.2431], ["O", "2s", 0.5, 0, 0.2434], ["O", "2t", 0.5, 0.5, 0.2496], ["O", "8A", 0.2502, 0.2501, 0.2505]], "relaxed_in": "r²SCAN+U (U = 1.7 eV on Mn and 2.5 eV on Fe)", "starting_structure": "a calculated one from the Materials Project"}, "values": {"magnetic_order": "ferrimagnetic", "kind_of_order_is_decided_in_this_method": false, "net_moment_μB_per_formula_unit": 1.0, "magnetisation_T": 0.019, "site_moments_μB": {"Mn": 4.19, "Fe": -3.44, "O11": 0.04, "O10": -0.03, "O8": 0.04, "O2": 0.04, "O6": -0.03, "O4": -0.05}, "list_of_orders": [{"order": "spins opposed in all of the Fe–Mn pairs at 5.96 Å and all of the Mn–Mn pairs at 8.45 Å", "energy_meV_per_magnetic_atom": -1.7}, {"order": "the ground state's order (spins opposed in all of the Fe–Mn pairs at 5.96 Å and none of the Mn–Mn pairs at 8.45 Å)", "energy_meV_per_magnetic_atom": -1.7}, {"order": "spins opposed in half of the Fe–Mn pairs at 5.96 Å and all of the Mn–Mn pairs at 8.45 Å", "energy_meV_per_magnetic_atom": -0.9}, {"order": "parallel spins", "energy_meV_per_magnetic_atom": 0}]}, "ground_state": {"method": "r²SCAN+U", "program": "dft", "energy_above_hull_meV_per_atom": 7}, "notes_on_the_results": {"notes": ["By their coarse meshes of k-points, the list's energies can be several meV off.", "The crystal's structure is within 0.1 Å of space group P4/mmm.", "The crystal's relaxation began in space group P4/mmm with 64 atoms in the primitive cell, and didn't keep that symmetry.", "The lowest calculated mixture of competing phases rests on the fitted energy of Fe, with which that metal's compounds are usually off by 0.1 eV for each of its atoms, and seldom by over 0.3. Alloys and other metal-rich compounds of Fe are left out in r²SCAN+U, and one of them might lower the mixture.", "The magnetic order is undecided, since the lowest states are too close to rank with confidence. One of them has opposed spins and no net moment, and the values are for another. Spins are opposed in all of the Fe–Mn pairs at 5.96 Å and in none of the Fe–Fe pairs at 8.42 Å.", "This is the lowest state found from six collinear starts. The list's distances and energies, per Mn or Fe atom, are from rougher runs with fewer k-points, on the structure relaxed from parallel spins. With the full k-points, and relaxed only where that promised a gain, this state lies 1.7 meV per Mn or Fe atom below parallel spins. Relaxing this order promised next to no gain, so its structure is the one to which the parallel start relaxed. The list leaves out further states, from −0.9 up.", "The electrons with a U may settle in several states, and this is the lowest that a search found in this cell. The orbitals with a U have less symmetry than the starting structure, and the atoms were free to follow."]}}